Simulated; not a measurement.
{"formula": "RbY(TeO3)2", "space_group": "Pnma", "property": "elastic stiffness", "method": {"name": "r²SCAN, from the stresses under strains of about 1% with the atoms relaxed, at 0 K", "program": "dft", "known_error": "In our tests of r²SCAN on semiconductors and insulators without moments, the bulk modulus was typically 6% from the measured one (167 crystals), and the shear modulus 4%, mostly too high (57)."}, "notes": ["The constants are the independent ones, in Voigt's notation, with x along a and y in the plane of a and b.", "The first three moduli are a polycrystal's, as Hill's means of Reuss's and Voigt's bounds, and they give the sound speeds and the Debye temperature. The hydrostatic bulk modulus is a single crystal's, in the limit of zero pressure. The minimum conductivity is Cahill's estimate of what vibrations alone would carry in the same solid fully disordered, at high temperature, and isn't the crystal's.", "An elastically stable crystal can still have unstable vibrations.", "The values leave out spin–orbit coupling.", "The remaining notes are on the crystal's structure and ground state.", "The gap in r²SCAN is typically 20 to 30% too narrow, by our tests."], "caution": "Some of these results are doubtful; see the notes after them.", "values": {"bulk_modulus_GPa": 27.3, "shear_modulus_GPa": 21.1, "young_modulus_GPa": 50.3, "poisson_ratio": 0.19, "elastically_stable": true, "elastic_constants_GPa": {"C11": 39.0, "C12": 23.0, "C13": 12.6, "C22": 125, "C23": 24.3, "C33": 23.9, "C44": 28.3, "C55": 22.7, "C66": 28.6}, "density_g_per_cm3": 4.8, "hydrostatic_bulk_modulus_GPa": 20.4, "bulk_modulus_bounds_GPa": [20.4, 34.2], "shear_modulus_bounds_GPa": [17.7, 24.4], "universal_anisotropy_index": 2.6, "bulk_over_shear_modulus": 1.29, "young_moduli_along_x_y_z_GPa": [31.3, 97.0, 17.3], "linear_compressibilities_along_x_y_z_per_TPa": [15.1, -1.71, 35.6], "longitudinal_sound_speed_km_per_s": 3.4, "transverse_sound_speed_km_per_s": 2.1, "mean_sound_speed_km_per_s": 2.31, "debye_temperature_K": 262, "minimum_lattice_thermal_conductivity_W_per_m_K": 0.61}, "structure": {"cell": {"a": 13.821, "b": 6.062, "c": 8.679}, "sites": [["Rb", "4c", 0.1338, 0.25, 0.0045], ["Y", "4c", 0.4073, 0.25, 0.7875], ["Te", "4c", 0.1954, 0.25, 0.506], ["Te", "4c", 0.4232, 0.25, 0.2165], ["O", "4c", 0.3273, 0.25, 0.5571], ["O", "4c", 0.4778, 0.25, 0.0203], ["O", "8d", 0.0081, 0.5143, 0.8003], ["O", "8d", 0.1985, 0.0131, 0.3691]], "relaxed_in": "r²SCAN", "starting_structure": "a measured one from the Crystallography Open Database"}, "ground_state": {"method": "r²SCAN", "program": "dft", "energy_above_hull_meV_per_atom": 0, "magnetic_order": "none"}, "notes_on_the_results": {"notes": ["The crystal is so anisotropic that its polycrystal's moduli are only a rough guide."]}, "run_times": {"this_property": ["r²SCAN relaxation in a fixed cell for the elastic constants, 6 runs (40 atoms, 36 k-points): from 2.2 min to 5.0 min (both of those: 6 steps) on 4 vCPUs, summing to 21 min.", "r²SCAN relaxation in a fixed cell for the elastic constants (40 atoms, 36 k-points, 3 steps): 4 s on one H100 GPU.", "Together these used 85 vCPU-minutes and 4 s of an H100."]}}